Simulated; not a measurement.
{"formula": "La4MgMo2O12", "space_group": "P-1", "property": "electric field gradients and quadrupole couplings", "method": {"name": "r²SCAN+U (U = 2.7 eV on Mo)", "program": "dft", "known_error": "In our tests on 74 crystals, none a known magnet or with a U, 83 quadrupole couplings lay typically 10% from the measured ones, but small ones can be far off, and in four salts with nearly degenerate d orbitals Fe's Mössbauer splittings were mostly 1.6 to 3 times too large."}, "notes": ["The gradients are for atoms at rest. Vzz is the tensor's principal value of largest size. A coupling is the size of eQVzz/h, for the isotope's tabulated quadrupole moment Q (Stone, IAEA, INDC(NDS)-0833, 2021). A site's number counts its element's sites in the structure's order.", "The gradients are those of the magnetic state, whose order, uneven filling of the orbitals or slight distortion can give a site a gradient or an asymmetry that the structure's symmetry forbids. Where it makes a site's atoms differ, the largest is given. An NQR line leaves out the hyperfine field of that order, which would split it.", "The remaining notes are on the crystal's structure and ground state.", "The gap in r²SCAN+U may be too narrow, but a U on Mo or W can also open a gap in a crystal that is really a metal.", "r²SCAN+U can choose the wrong magnetic order, or give one to a crystal that really has none.", "A U can give moments to a compound with one d electron that really has none, as it does the metal SrVO₃, and VO₂, whose ions really pair."], "caution": "Some of these results are doubtful; see the notes after them.", "structure": {"cell": {"a": 5.608, "b": 5.841, "c": 7.922, "alpha": 91.18, "beta": 91.96, "gamma": 90.88}, "sites": [["La", "2i", 0.0351, 0.5611, 0.2553], ["La", "2i", 0.4932, 0.0668, 0.263], ["Mg", "1a", 0, 0, 0], ["Mo", "1b", 0, 0, 0.5], ["Mo", "1e", 0.5, 0.5, 0], ["O", "2i", 0.0932, 0.0316, 0.7499], ["O", "2i", 0.1627, 0.277, 0.455], ["O", "2i", 0.215, 0.297, 0.0561], ["O", "2i", 0.294, 0.8288, 0.4511], ["O", "2i", 0.3021, 0.7843, 0.0582], ["O", "2i", 0.3904, 0.5226, 0.7755]], "relaxed_in": "r²SCAN+U (U = 2.7 eV on Mo)", "starting_structure": "a calculated one from the Materials Project"}, "values": {"sites": {"La1": {"Vzz_1e21_V_per_m2": -8.32, "asymmetry": 0.72, "Vzz_axis": "at 48° to its shortest bond (to O)", "isotope": "139La", "quadrupole_coupling_size_MHz": 41.4, "highest_NQR_line_MHz": 8.39}, "La2": {"Vzz_1e21_V_per_m2": -9.6, "asymmetry": 0.9, "Vzz_axis": "at 42° to its shortest bond (to O)", "isotope": "139La", "quadrupole_coupling_size_MHz": 47.8, "highest_NQR_line_MHz": 9.36}, "Mg": {"Vzz_1e21_V_per_m2": -0.76, "asymmetry": 0.69, "isotope": "25Mg", "quadrupole_coupling_size_MHz": 3.64, "highest_NQR_line_MHz": 1.01}, "Mo1": {"Vzz_1e21_V_per_m2": -6.47, "asymmetry": 0.92, "isotope": "95Mo", "quadrupole_coupling_size_MHz": 3.44, "highest_NQR_line_MHz": 0.924}, "Mo2": {"Vzz_1e21_V_per_m2": -7.21, "asymmetry": 0.28, "isotope": "95Mo", "quadrupole_coupling_size_MHz": 3.84, "highest_NQR_line_MHz": 1.13}, "O1": {"Vzz_1e21_V_per_m2": 3.22, "asymmetry": 0.42, "isotope": "17O", "quadrupole_coupling_size_MHz": 1.99, "highest_NQR_line_MHz": 0.579}, "O2": {"Vzz_1e21_V_per_m2": 2.1, "asymmetry": 0.87, "isotope": "17O", "quadrupole_coupling_size_MHz": 1.3, "highest_NQR_line_MHz": 0.351}, "O3": {"Vzz_1e21_V_per_m2": -3.6, "asymmetry": 0.7, "isotope": "17O", "quadrupole_coupling_size_MHz": 2.23, "highest_NQR_line_MHz": 0.62}, "O4": {"Vzz_1e21_V_per_m2": -1.39, "asymmetry": 0.85, "isotope": "17O", "quadrupole_coupling_size_MHz": 0.859, "highest_NQR_line_MHz": 0.233}, "O5": {"Vzz_1e21_V_per_m2": 3.64, "asymmetry": 0.54, "isotope": "17O", "quadrupole_coupling_size_MHz": 2.25, "highest_NQR_line_MHz": 0.643}, "O6": {"Vzz_1e21_V_per_m2": -2.86, "asymmetry": 0.22, "isotope": "17O", "quadrupole_coupling_size_MHz": 1.77, "highest_NQR_line_MHz": 0.526}}}, "ground_state": {"method": "r²SCAN+U", "program": "dft", "energy_above_hull_meV_per_atom": 46, "magnetic_order": "antiferromagnetic"}, "notes_on_the_results": {"notes": ["Where the asymmetry is near 1, Vzz's sign and axis say little.", "The remaining notes are on the crystal's structure and ground state.", "The electrons with a U may settle in several states, and this is the lowest that a search found in this cell."]}, "run_times": {"this_property": ["r²SCAN+U single point with electric field gradients (38 atoms, 90 k-points, spin-polarised): 70 s on 16 vCPUs (AMD EPYC)."]}}